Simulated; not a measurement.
{"formula": "Na3IrH6", "space_group": "Pnma", "property": "elastic stiffness", "method": {"name": "r²SCAN, from the stresses under strains of about 1% with the atoms relaxed, at 0 K", "program": "dft", "known_error": "In our tests of r²SCAN on semiconductors and insulators without moments, the bulk modulus was typically 6% from the measured one (167 crystals), and the shear modulus 4%, mostly too high (57)."}, "notes": ["The constants are the independent ones, in Voigt's notation, with x along a and y in the plane of a and b.", "The first three moduli are a polycrystal's, as Hill's means of Reuss's and Voigt's bounds, and they give the sound speeds and the Debye temperature. The hydrostatic bulk modulus is a single crystal's, in the limit of zero pressure. The minimum conductivity is Cahill's estimate of what vibrations alone would carry in the same solid fully disordered, at high temperature, and isn't the crystal's.", "An elastically stable crystal can still have unstable vibrations.", "The values leave out spin–orbit coupling.", "The remaining notes are on the crystal's structure and ground state.", "The gap in r²SCAN is typically 20 to 30% too narrow, by our tests.", "With spin–orbit coupling a gap in r²SCAN is usually too narrow, so it needn't be nearer the real one than the gap without."], "values": {"bulk_modulus_GPa": 31.6, "shear_modulus_GPa": 18.8, "young_modulus_GPa": 47.1, "poisson_ratio": 0.25, "elastically_stable": true, "elastic_constants_GPa": {"C11": 60.7, "C12": 6.3, "C13": 22.1, "C22": 68.7, "C23": 19.2, "C33": 60.9, "C44": 20.6, "C55": 17.5, "C66": 12.4}, "density_g_per_cm3": 3.85, "hydrostatic_bulk_modulus_GPa": 31.4, "bulk_modulus_bounds_GPa": [31.4, 31.7], "shear_modulus_bounds_GPa": [18.1, 19.6], "universal_anisotropy_index": 0.44, "bulk_over_shear_modulus": 1.68, "young_moduli_along_x_y_z_GPa": [52.7, 62.6, 48.7], "linear_compressibilities_along_x_y_z_per_TPa": [12.2, 11.1, 8.49], "longitudinal_sound_speed_km_per_s": 3.84, "transverse_sound_speed_km_per_s": 2.21, "mean_sound_speed_km_per_s": 2.46, "debye_temperature_K": 324, "minimum_lattice_thermal_conductivity_W_per_m_K": 0.9}, "structure": {"cell": {"a": 9.28, "b": 5.207, "c": 9.539}, "sites": [["Na", "4c", 0.0447, 0.25, 0.1279], ["Na", "4c", 0.2209, 0.25, 0.7489], ["Na", "4c", 0.3965, 0.25, 0.033], ["Ir", "4c", 0.2212, 0.25, 0.4004], ["H", "4c", 0.1245, 0.25, 0.5463], ["H", "4c", 0.3131, 0.25, 0.2504], ["H", "8d", 0.1084, 0.0293, 0.3373], ["H", "8d", 0.1693, 0.5219, 0.965]], "relaxed_in": "r²SCAN", "starting_structure": "a calculated one from the Materials Project"}, "ground_state": {"method": "r²SCAN", "program": "dft", "energy_above_hull_meV_per_atom": 0, "magnetic_order": "none"}, "run_times": {"this_property": ["r²SCAN relaxation in a fixed cell for the elastic constants, 7 runs (40 atoms, 54 k-points): from 11 s (2 steps) to 28 s (4 steps) on 16 vCPUs (AMD EPYC), summing to 2.2 min."]}}